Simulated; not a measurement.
{"formula": "CaBi2", "space_group": "Cmcm", "property": "the elastic constants, and the bulk, shear and Young's moduli, in a hybrid", "method": {"name": "small strains in a hybrid, starting from the crystal as relaxed in r²SCANh", "program": "dft", "run_in": "r²SCANh", "as_run": ["The DFT code strained the relaxed crystal in r²SCANh. Its stresses are corrected for a coarse k-mesh by runs of r²SCAN. r²SCAN has next to no gap there, so a second coarse mesh checks that correction. With unscreened exchange a metal's shear constants may be further off."], "in_general": "The crystal is strained slightly along each independent direction, in the hybrid that relaxed it and its own magnetic order. Each cell's atoms are relaxed on a coarse k-mesh, and r²SCAN's change of stress on a fine one corrects for that, except in a magnetic or correlated insulator, or where a strain nearly closes r²SCAN's gap. The moduli are Hill's means at 0 K. The DFT code relaxes the crystal and each strained cell's atoms, and gives the stresses. Our own scripts combine them and fit the constants.", "caveats": ["Those differ slightly, which adds to the error of any difference between the runs, and can by itself fail a check."]}, "caution": "Some of these results are doubtful; see the notes after them.", "structure": {"cell": {"a": 4.754, "b": 17.291, "c": 4.535}, "sites": [["Ca", "4c", 0, 0.1023, 0.25], ["Bi", "4c", 0, 0.4372, 0.25], ["Bi", "4c", 0, 0.7424, 0.25]], "relaxed_in": "r²SCANh", "starting_structure": "a measured one from the Crystallography Open Database"}, "values": {"bulk_modulus_in_GPa": 40, "shear_modulus_in_GPa": 17, "Young's_modulus_in_GPa": 46}, "notes_on_the_results": {"notes": ["The DFT code strained the relaxed crystal in r²SCANh. Its stresses are corrected for a coarse k-mesh by runs of r²SCAN. r²SCAN has next to no gap there, so a second coarse mesh checks that correction. With unscreened exchange a metal's shear constants may be further off.", "Elastic constants in GPa (atoms relaxed under strains of about 2%, x along a and y in the plane of a and b): C₁₁ = 76.8, C₁₂ = 18.3, C₁₃ = 39.0, C₂₂ = 58.5, C₂₃ = 27.3, C₃₃ = 63.5, C₄₄ = 22.7, C₅₅ = 23.3, C₆₆ = 9.4.", "A polycrystal, by Hill's mean: bulk modulus 40.2 GPa, shear modulus 17.4 GPa, Young's modulus 45.7 GPa, Poisson's ratio 0.31.", "A strain moves atoms by up to 0.16 Å, so a constant may depend on the strain's size.", "With 189 k-points on the coarse mesh in place of 100, the bulk and shear moduli are 40.3 and 17.6 GPa, and single strains' stiffnesses move by up to 5%.", "Held at r²SCANh's lattice and not its own, and with its atoms relaxed, r²SCAN gives a bulk modulus of 39.3 GPa and a shear modulus of 17.6 GPa."], "on_the_method": {"caveats": ["With 189 k-points on the coarse mesh in place of 100, the bulk and shear moduli are 40.3 and 17.6 GPa, and single strains' stiffnesses move by up to 5%."]}}, "run_times": {"this_calculation": ["r²SCAN relaxation in a fixed cell for the elastic constants, 7 runs (6 atoms, 2,940 k-points): from 51 s (4 steps) to 3.6 min (10 steps) on 16 vCPUs (AMD EPYC), summing to 15 min.", "r²SCANh relaxation in a fixed cell for the elastic constants, 6 runs (6 atoms, 100 k-points): from 3.7 min (4 steps) to 8.6 min (5 steps) on 16 vCPUs, summing to 31 min.", "r²SCAN single point for the elastic constants, 12 runs (6 atoms): from 5 s (100 k-points) to 8 s (189 k-points) on 4 vCPUs (AMD EPYC), summing to 78 s.", "r²SCAN single point for the elastic constants, 6 runs (6 atoms, 2,940 k-points): 17 to 49 s each on 16 vCPUs, summing to 2.9 min.", "r²SCANh single point for the elastic constants, 6 runs (6 atoms, 189 k-points): 2.2 to 4.2 min each on 16 vCPUs (AMD EPYC), summing to 18 min.", "Together these used 18 vCPU-hours."]}}